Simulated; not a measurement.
{"material": "amorphous Ga₀.₇Tb₀.₃O₁.₅ on 4H-SiC", "family": "amorphous insulators on GaN and silicon carbide", "design": {"channel": "4H-SiC", "host": "Ga", "guest": "Tb", "share": 0.3, "nitrogen": 0}, "what": "one periodic stack of amorphous Ga₀.₇Tb₀.₃O₁.₅ and 4H-SiC(0001), with two interfaces", "formula": "Ga28Tb12C120H24O72Si120", "method": "Quenched from the melt with the learned potential PET-MAD, and partly relaxed in r²SCAN (our DFT code) with the channel's inner planes held. The barriers use this stack's line-up, HSE06 edges for the channel, and dielectric-dependent PBE0 edges for the vibrating glass. The channel is two mirrored halves, whose backs are capped with hydrogen and face each other across a gap.", "check_against_measurements": {"summary": "Barriers for holes were compared with 18 photoemission values from three groups, mostly of simple oxides on GaN. A change of insulator within one group's values was 0.63 eV off, against 1.03 eV for predicting no change, but among the metal oxides alone it was hardly better than predicting no change. Barriers for electrons failed the same check (1.6 eV off, no better than no change), and oxynitrides, the interface's own dipole and the other properties are unchecked.", "properties": {"barrier for holes": {"bar": "missed, with an error in a change of 0.63 eV, where 0.5 was allowed and predicting no change gives 1.03", "least_change_taken_as_resolved": "0.65 eV"}}, "failed": {"barrier for electrons": "an error in a change of 1.63 eV, against a bar of 0.50 and 1.60 for predicting no change"}}, "known_limit": "Against 12 measured cases on GaN and SiC, ten of this method's conduction edges were within about 0.8 eV, as often high as low. MgO's was about 3 eV too low, and that of an oxide of Al and Ti 1.5 eV too high. So a change in the barrier for electrons between insulators was no better than predicting none. Where our DFT code holds a lanthanide's 4f shell in the core, it uses pslibrary's PAW files with an added f projector. That projector was set by agreement with VASP, so a repeat in VASP isn't wholly independent.", "caveats": ["The learned potential treated Tb as Y. DFT has Tb with its 4f shell in the core, so the edges leave out any 4f levels.", "By our own rule, a cell is partly crystallised if its cations' strongest Bragg peak is over half a perfect crystal's. Glassy ones have 0.15 to 0.4 of it, and some lie between.", "The hybrid's gaps of these glasses can miss those of real films by about 2 eV either way. Silica's is 9.9 eV against a measured 8.9 (Afanas'ev and Stesmans, 2000), and MgO's barriers on GaN are 2.3 eV for holes and 0.1 for electrons, against a measured 1.2 and 2.8 (Supardan and colleagues, 2019)."], "quench_ps": 14.1, "partly_crystallised": false, "strongest_bragg_peak_of_the_cations": 0.206, "barriers_ev": {"electrons": -0.463, "holes": 2.427}, "r2scan_gap_at_one_k_point_ev": 1.994, "largest_force_left_ev_angstrom": 0.101, "structure_from_learned_potential": {"lattice_angstrom": [[9.228, 5.328, 0.0], [-9.228, 5.328, 0.0], [0.0, 0.0, 46.03]], "sites_fractional": [["Si", 0.0039, 0.504, 0.5973], ["Si", 0.1713, 0.8378, 0.5939], ["Si", 0.9993, 0.0025, 0.5949], ["Si", 0.1672, 0.3402, 0.5954], ["Si", 0.334, 0.6693, 0.5958], ["Si", 0.3342, 0.172, 0.5934], ["Si", 0.5025, 0.5038, 0.5949], ["Si", 0.6673, 0.8344, 0.5953], ["Si", 0.5005, 0.0008, 0.5949], ["Si", 0.6714, 0.3399, 0.595], ["Si", 0.8371, 0.6695, 0.5956], ["Si", 0.8342, 0.1672, 0.5964], ["C", 0.1677, 0.6689, 0.5818], ["C", 0.3354, 0.0041, 0.581], ["C", 0.1651, 0.1707, 0.5819], ["C", 0.3344, 0.5036, 0.5815], ["C", 0.5002, 0.8342, 0.5817], ["C", 0.5031, 0.3369, 0.5809], ["C", 0.6703, 0.6688, 0.5819], ["C", 0.8343, 0.002, 0.5814], ["C", 0.6682, 0.1691, 0.5824], ["C", 0.8389, 0.5047, 0.5821], ["C", 0.0029, 0.8374, 0.5818], ["C", 0.9998, 0.3365, 0.5827], ["Si", 0.1665, 0.6665, 0.5408], ["Si", 0.3338, 0.0006, 0.5402], ["Si", 0.1659, 0.1675, 0.5406], ["Si", 0.3334, 0.5008, 0.5407], ["Si", 0.4998, 0.8331, 0.5408], ["Si", 0.5008, 0.334, 0.5404], ["Si", 0.6673, 0.6668, 0.5409], ["Si", 0.8335, 0.0005, 0.5407], ["Si", 0.6669, 0.1669, 0.5411], ["Si", 0.8346, 0.5008, 0.5409], ["Si", 0.0001, 0.8338, 0.5406], ["Si", 0.9998, 0.334, 0.5412], ["C", 0.1667, 0.5, 0.5271], ["C", 0.3333, 0.8333, 0.5271], ["C", 0.1667, 1.0, 0.5271], ["C", 0.3333, 0.3333, 0.5271], ["C", 0.5, 0.6667, 0.5271], ["C", 0.5, 0.1667, 0.5271], ["C", 0.6667, 0.5, 0.5271], ["C", 0.8333, 0.8333, 0.5271], ["C", 0.6667, 1.0, 0.5271], ["C", 0.8333, 0.3333, 0.5271], ["C", 0.0, 0.6667, 0.5271], ["C", 0.0, 0.1667, 0.5271], ["Si", 0.1667, 0.5, 0.486], ["Si", 0.3333, 0.8333, 0.486], ["Si", 0.1667, 1.0, 0.486], ["Si", 0.3333, 0.3333, 0.486], ["Si", 0.5, 0.6667, 0.486], ["Si", 0.5, 0.1667, 0.486], ["Si", 0.6667, 0.5, 0.486], ["Si", 0.8333, 0.8333, 0.486], ["Si", 0.6667, 1.0, 0.486], ["Si", 0.8333, 0.3333, 0.486], ["Si", 0.0, 0.6667, 0.486], ["Si", 0.0, 0.1667, 0.486], ["C", 0.1667, 0.6667, 0.4723], ["C", 0.3333, 0.0, 0.4723], ["C", 0.1667, 0.1667, 0.4723], ["C", 0.3333, 0.5, 0.4723], ["C", 0.5, 0.8333, 0.4723], ["C", 0.5, 0.3333, 0.4723], ["C", 0.6667, 0.6667, 0.4723], ["C", 0.8333, 0.0, 0.4723], ["C", 0.6667, 0.1667, 0.4723], ["C", 0.8333, 0.5, 0.4723], ["C", 0.0, 0.8333, 0.4723], ["C", 0.0, 0.3333, 0.4723], ["Si", 0.1667, 0.6667, 0.4312], ["Si", 0.3333, 0.0, 0.4312], ["Si", 0.1667, 0.1667, 0.4312], ["Si", 0.3333, 0.5, 0.4312], ["Si", 0.5, 0.8333, 0.4312], ["Si", 0.5, 0.3333, 0.4312], ["Si", 0.6667, 0.6667, 0.4312], ["Si", 0.8333, 0.0, 0.4312], ["Si", 0.6667, 0.1667, 0.4312], ["Si", 0.8333, 0.5, 0.4312], ["Si", 0.0, 0.8333, 0.4312], ["Si", 0.0, 0.3333, 0.4312], ["C", 1.0, 0.5, 0.4177], ["C", 0.1667, 0.8333, 0.4177], ["C", 0.0, 0.0, 0.4177], ["C", 0.1667, 0.3333, 0.4177], ["C", 0.3333, 0.6667, 0.4177], ["C", 0.3333, 0.1667, 0.4177], ["C", 0.5, 0.5, 0.4177], ["C", 0.6667, 0.8333, 0.4177], ["C", 0.5, 1.0, 0.4177], ["C", 0.6667, 0.3333, 0.4177], ["C", 0.8333, 0.6667, 0.4177], ["C", 0.8333, 0.1667, 0.4177], ["Si", 1.0, 0.5, 0.3766], ["Si", 0.1667, 0.8333, 0.3766], ["Si", 0.0, 0.0, 0.3766], ["Si", 0.1667, 0.3333, 0.3766], ["Si", 0.3333, 0.6667, 0.3766], ["Si", 0.3333, 0.1667, 0.3766], ["Si", 0.5, 0.5, 0.3766], ["Si", 0.6667, 0.8333, 0.3766], ["Si", 0.5, 1.0, 0.3766], ["Si", 0.6667, 0.3333, 0.3766], ["Si", 0.8333, 0.6667, 0.3766], ["Si", 0.8333, 0.1667, 0.3766], ["C", 0.1667, 0.6667, 0.3629], ["C", 0.3333, 0.0, 0.3629], ["C", 0.1667, 0.1667, 0.3629], ["C", 0.3333, 0.5, 0.3629], ["C", 0.5, 0.8333, 0.3629], ["C", 0.5, 0.3333, 0.3629], ["C", 0.6667, 0.6667, 0.3629], ["C", 0.8333, 0.0, 0.3629], ["C", 0.6667, 0.1667, 0.3629], ["C", 0.8333, 0.5, 0.3629], ["C", 0.0, 0.8333, 0.3629], ["C", 0.0, 0.3333, 0.3629], ["H", 0.1667, 0.6667, 0.3396], ["H", 0.3333, 0.0, 0.3396], ["H", 0.1667, 0.1667, 0.3396], ["H", 0.3333, 0.5, 0.3396], ["H", 0.5, 0.8333, 0.3396], ["H", 0.5, 0.3333, 0.3396], ["H", 0.6667, 0.6667, 0.3396], ["H", 0.8333, 0.0, 0.3396], ["H", 0.6667, 0.1667, 0.3396], ["H", 0.8333, 0.5, 0.3396], ["H", 0.0, 0.8333, 0.3396], ["H", 0.0, 0.3333, 0.3396], ["Si", 0.001, 0.5033, 0.9996], ["Si", 0.1701, 0.8396, 0.9999], ["Si", 0.9996, 0.0013, 0.9982], ["Si", 0.1677, 0.3398, 0.9997], ["Si", 0.3361, 0.6717, 0.0006], ["Si", 0.3347, 0.1706, 0.9985], ["Si", 0.4992, 0.5032, 0.0016], ["Si", 0.6641, 0.8322, 0.9993], ["Si", 0.5037, 0.0034, 0.9995], ["Si", 0.6665, 0.3361, 0.9998], ["Si", 0.8312, 0.6667, 0.0013], ["Si", 0.8373, 0.1704, 0.9987], ["C", 0.167, 0.67, 0.0134], ["C", 0.3375, 0.0051, 0.0131], ["C", 0.1665, 0.1693, 0.0123], ["C", 0.3334, 0.5032, 0.0145], ["C", 0.5025, 0.8375, 0.0137], ["C", 0.4997, 0.3355, 0.0136], ["C", 0.6664, 0.6694, 0.0143], ["C", 0.8326, 0.0009, 0.0122], ["C", 0.6699, 0.1692, 0.0129], ["C", 0.8346, 0.5018, 0.0138], ["C", 0.0004, 0.8358, 0.0131], ["C", 0.0001, 0.3363, 0.0133], ["Si", 0.1664, 0.667, 0.0545], ["Si", 0.3343, 0.0011, 0.0543], ["Si", 0.1666, 0.167, 0.054], ["Si", 0.333, 0.5002, 0.055], ["Si", 0.5007, 0.8343, 0.0547], ["Si", 0.4995, 0.3332, 0.0546], ["Si", 0.6666, 0.6675, 0.0551], ["Si", 0.8332, 0.0002, 0.054], ["Si", 0.6674, 0.1669, 0.0543], ["Si", 0.8338, 0.5001, 0.0547], ["Si", 0.0003, 0.8341, 0.0544], ["Si", 0.9998, 0.3337, 0.0545], ["C", 0.1667, 0.5, 0.0683], ["C", 0.3333, 0.8333, 0.0683], ["C", 0.1667, 1.0, 0.0683], ["C", 0.3333, 0.3333, 0.0683], ["C", 0.5, 0.6667, 0.0683], ["C", 0.5, 0.1667, 0.0683], ["C", 0.6667, 0.5, 0.0683], ["C", 0.8333, 0.8333, 0.0683], ["C", 0.6667, 1.0, 0.0683], ["C", 0.8333, 0.3333, 0.0683], ["C", 0.0, 0.6667, 0.0683], ["C", 0.0, 0.1667, 0.0683], ["Si", 0.1667, 0.5, 0.1094], ["Si", 0.3333, 0.8333, 0.1094], ["Si", 0.1667, 1.0, 0.1094], ["Si", 0.3333, 0.3333, 0.1094], ["Si", 0.5, 0.6667, 0.1094], ["Si", 0.5, 0.1667, 0.1094], ["Si", 0.6667, 0.5, 0.1094], ["Si", 0.8333, 0.8333, 0.1094], ["Si", 0.6667, 1.0, 0.1094], ["Si", 0.8333, 0.3333, 0.1094], ["Si", 0.0, 0.6667, 0.1094], ["Si", 0.0, 0.1667, 0.1094], ["C", 0.1667, 0.6667, 0.1231], ["C", 0.3333, 0.0, 0.1231], ["C", 0.1667, 0.1667, 0.1231], ["C", 0.3333, 0.5, 0.1231], ["C", 0.5, 0.8333, 0.1231], ["C", 0.5, 0.3333, 0.1231], ["C", 0.6667, 0.6667, 0.1231], ["C", 0.8333, 0.0, 0.1231], ["C", 0.6667, 0.1667, 0.1231], ["C", 0.8333, 0.5, 0.1231], ["C", 0.0, 0.8333, 0.1231], ["C", 0.0, 0.3333, 0.1231], ["Si", 0.1667, 0.6667, 0.1641], ["Si", 0.3333, 0.0, 0.1641], ["Si", 0.1667, 0.1667, 0.1641], ["Si", 0.3333, 0.5, 0.1641], ["Si", 0.5, 0.8333, 0.1641], ["Si", 0.5, 0.3333, 0.1641], ["Si", 0.6667, 0.6667, 0.1641], ["Si", 0.8333, 0.0, 0.1641], ["Si", 0.6667, 0.1667, 0.1641], ["Si", 0.8333, 0.5, 0.1641], ["Si", 0.0, 0.8333, 0.1641], ["Si", 0.0, 0.3333, 0.1641], ["C", 1.0, 0.5, 0.1777], ["C", 0.1667, 0.8333, 0.1777], ["C", 0.0, 0.0, 0.1777], ["C", 0.1667, 0.3333, 0.1777], ["C", 0.3333, 0.6667, 0.1777], ["C", 0.3333, 0.1667, 0.1777], ["C", 0.5, 0.5, 0.1777], ["C", 0.6667, 0.8333, 0.1777], ["C", 0.5, 1.0, 0.1777], ["C", 0.6667, 0.3333, 0.1777], ["C", 0.8333, 0.6667, 0.1777], ["C", 0.8333, 0.1667, 0.1777], ["Si", 1.0, 0.5, 0.2188], ["Si", 0.1667, 0.8333, 0.2188], ["Si", 0.0, 0.0, 0.2188], ["Si", 0.1667, 0.3333, 0.2188], ["Si", 0.3333, 0.6667, 0.2188], ["Si", 0.3333, 0.1667, 0.2188], ["Si", 0.5, 0.5, 0.2188], ["Si", 0.6667, 0.8333, 0.2188], ["Si", 0.5, 1.0, 0.2188], ["Si", 0.6667, 0.3333, 0.2188], ["Si", 0.8333, 0.6667, 0.2188], ["Si", 0.8333, 0.1667, 0.2188], ["C", 0.1667, 0.6667, 0.2325], ["C", 0.3333, 0.0, 0.2325], ["C", 0.1667, 0.1667, 0.2325], ["C", 0.3333, 0.5, 0.2325], ["C", 0.5, 0.8333, 0.2325], ["C", 0.5, 0.3333, 0.2325], ["C", 0.6667, 0.6667, 0.2325], ["C", 0.8333, 0.0, 0.2325], ["C", 0.6667, 0.1667, 0.2325], ["C", 0.8333, 0.5, 0.2325], ["C", 0.0, 0.8333, 0.2325], ["C", 0.0, 0.3333, 0.2325], ["H", 0.1667, 0.6667, 0.2557], ["H", 0.3333, 0.0, 0.2557], ["H", 0.1667, 0.1667, 0.2557], ["H", 0.3333, 0.5, 0.2557], ["H", 0.5, 0.8333, 0.2557], ["H", 0.5, 0.3333, 0.2557], ["H", 0.6667, 0.6667, 0.2557], ["H", 0.8333, 0.0, 0.2557], ["H", 0.6667, 0.1667, 0.2557], ["H", 0.8333, 0.5, 0.2557], ["H", 0.0, 0.8333, 0.2557], ["H", 0.0, 0.3333, 0.2557], ["O", 0.8679, 0.7394, 0.8566], ["O", 0.6833, 0.2993, 0.6872], ["O", 0.8372, 0.1562, 0.6317], ["Tb", 0.8032, 0.3357, 0.9333], ["O", 0.2024, 0.0372, 0.7821], ["O", 0.1157, 0.7118, 0.7951], ["O", 0.6693, 0.3383, 0.965], ["Ga", 0.0164, 0.8439, 0.6481], ["O", 0.012, 0.5064, 0.6335], ["O", 0.573, 0.469, 0.9137], ["O", 0.1283, 0.0418, 0.85], ["O", 0.4624, 0.4644, 0.736], ["Ga", 0.3166, 0.3277, 0.7126], ["O", 0.0816, 0.1931, 0.9095], ["O", 0.1751, 0.8548, 0.9647], ["O", 0.8719, 0.2202, 0.7255], ["O", 0.3308, 0.1847, 0.6287], ["O", 0.0229, 0.7829, 0.6841], ["O", 0.8588, 0.6773, 0.6314], ["Tb", 0.3499, 0.1714, 0.8237], ["O", 0.9935, 0.997, 0.9626], ["Ga", 0.9188, 0.7666, 0.7175], ["Ga", 0.7486, 0.5819, 0.8884], ["O", 0.4032, 0.3135, 0.6794], ["O", 0.3783, 0.9867, 0.6796], ["Tb", 0.3283, 0.0073, 0.9313], ["Ga", 0.3326, 0.8363, 0.6532], ["O", 0.3433, 0.1982, 0.9023], ["O", 0.8, 0.9561, 0.6875], ["Ga", 0.6938, 0.2966, 0.7859], ["Ga", 0.7141, 0.2434, 0.7217], ["O", 0.5285, 0.5829, 0.8153], ["Tb", 0.3159, 0.6969, 0.8863], ["O", 0.5, 0.5121, 0.9659], ["Ga", 0.3353, 0.3533, 0.6472], ["O", 0.2034, 0.4054, 0.6899], ["Ga", 0.81, 0.9924, 0.65], ["O", 0.1229, 0.5236, 0.7463], ["Ga", 0.6585, 0.6322, 0.9428], ["O", 0.4709, 0.9136, 0.9069], ["O", 0.1484, 0.2563, 0.7375], ["Tb", 0.7324, 0.8613, 0.8758], ["Ga", 0.5284, 0.2994, 0.8853], ["O", 0.509, 0.003, 0.9631], ["Ga", 0.5733, 0.0627, 0.8757], ["O", 0.1187, 0.9111, 0.9041], ["Ga", 0.939, 0.0912, 0.937], ["O", 0.7066, 0.3695, 0.7473], ["O", 0.1762, 0.8457, 0.6304], ["Ga", 0.1888, 0.5527, 0.9434], ["O", 0.6234, 0.2101, 0.9034], ["O", 0.2755, 0.5077, 0.9127], ["O", 0.3204, 0.6728, 0.6315], ["Ga", 0.2579, 0.7483, 0.8227], ["O", 0.7645, 0.0043, 0.9159], ["O", 0.5554, 0.0636, 0.7336], ["O", 0.5889, 0.8425, 0.7584], ["Tb", 0.335, 0.3581, 0.9334], ["Ga", 0.0711, 0.8585, 0.8657], ["Ga", 0.136, 0.6642, 0.7152], ["O", 0.8479, 0.1747, 0.9621], ["O", 0.1706, 0.3592, 0.9643], ["Ga", 0.5973, 0.9291, 0.9389], ["O", 0.3009, 0.134, 0.7248], ["O", 0.8168, 0.659, 0.9658], ["O", 0.0045, 0.5052, 0.9631], ["O", 0.3132, 0.3308, 0.8519], ["Ga", 0.2201, 0.8784, 0.7739], ["O", 0.5518, 0.3229, 0.8014], ["Tb", 0.7209, 0.5573, 0.817], ["O", 0.3859, 0.9131, 0.7966], ["Ga", 0.9982, 0.558, 0.7702], ["O", 0.6659, 0.995, 0.8551], ["O", 0.9598, 0.9341, 0.7375], ["O", 0.9878, 0.9885, 0.632], ["Tb", 0.4981, 0.6192, 0.7714], ["Ga", 0.5488, 0.9792, 0.7726], ["Tb", 0.997, 0.7264, 0.9328], ["O", 0.6504, 0.8157, 0.9627], ["O", 0.6408, 0.4498, 0.8593], ["Ga", 0.1848, 0.1749, 0.8796], ["O", 0.7524, 0.6061, 0.7045], ["Ga", 0.0625, 0.3658, 0.7195], ["O", 0.1715, 0.6868, 0.9194], ["Tb", 0.8363, 0.5055, 0.6666], ["O", 0.1769, 0.3567, 0.6317], ["O", 0.3365, 0.1745, 0.9628], ["Tb", 0.5036, 0.1908, 0.6578], ["Tb", 0.7864, 0.9887, 0.7306], ["O", 0.5188, 0.6749, 0.8745], ["O", 0.8592, 0.4656, 0.7974], ["O", 0.3425, 0.6797, 0.9656], ["Ga", 0.1571, 0.5143, 0.6616], ["O", 0.7111, 0.1382, 0.784], ["O", 0.2071, 0.8042, 0.8557], ["Ga", 0.3747, 0.014, 0.7178], ["O", 0.6817, 0.3532, 0.6303], ["O", 0.4669, 0.1348, 0.8566], ["Ga", 0.1419, 0.0859, 0.7482], ["O", 0.8674, 0.5276, 0.9068], ["O", 0.4962, 0.4998, 0.6299], ["Ga", 0.413, 0.5328, 0.8475], ["O", 0.2533, 0.6959, 0.6824], ["O", 0.9927, 0.6736, 0.74], ["O", 0.2669, 0.8437, 0.7374], ["O", 0.7818, 0.7421, 0.9125], ["O", 0.2907, 0.61, 0.837], ["O", 0.0046, 0.4847, 0.6928], ["Ga", 0.6551, 0.5053, 0.7371], ["O", 0.6712, 0.8385, 0.6301], ["O", 0.4845, 0.9942, 0.6304], ["O", 0.7026, 0.6262, 0.7693]]}, "structure_after_r2scan": {"lattice_angstrom": [[9.228, 5.328, 0.0], [-9.228, 5.328, 0.0], [0.0, 0.0, 46.03]], "sites_fractional": [["Si", 0.0019, 0.5001, 0.5968], ["Si", 0.1692, 0.8338, 0.5941], ["Si", 0.9977, 0.9977, 0.5951], ["Si", 0.166, 0.337, 0.5956], ["Si", 0.3328, 0.6657, 0.5951], ["Si", 0.3321, 0.1682, 0.5937], ["Si", 0.5001, 0.4999, 0.5955], ["Si", 0.6651, 0.8311, 0.5955], ["Si", 0.4983, 0.9961, 0.5947], ["Si", 0.6684, 0.3349, 0.5951], ["Si", 0.8336, 0.6643, 0.5956], ["Si", 0.8331, 0.1639, 0.5967], ["C", 0.1662, 0.6661, 0.5817], ["C", 0.3333, 0.0009, 0.5812], ["C", 0.1633, 0.1673, 0.5823], ["C", 0.3329, 0.4999, 0.5816], ["C", 0.4991, 0.831, 0.5814], ["C", 0.501, 0.3336, 0.5811], ["C", 0.6676, 0.6655, 0.5823], ["C", 0.8331, 0.9987, 0.5817], ["C", 0.6667, 0.1654, 0.5826], ["C", 0.8359, 0.5001, 0.5821], ["C", 0.0008, 0.833, 0.582], ["C", 0.9988, 0.3331, 0.5828], ["Si", 0.1662, 0.6662, 0.5407], ["Si", 0.3335, 0.0002, 0.5403], ["Si", 0.1655, 0.1669, 0.5407], ["Si", 0.3332, 0.5001, 0.5407], ["Si", 0.4998, 0.8326, 0.5406], ["Si", 0.5005, 0.3336, 0.5405], ["Si", 0.6667, 0.6662, 0.541], ["Si", 0.8333, 0.9999, 0.5408], ["Si", 0.6667, 0.1662, 0.5411], ["Si", 0.834, 0.5, 0.5409], ["Si", 0.9999, 0.8332, 0.5406], ["Si", 0.9997, 0.3333, 0.5412], ["C", 0.1667, 0.5, 0.5271], ["C", 0.3333, 0.8333, 0.5271], ["C", 0.1667, 1.0, 0.5271], ["C", 0.3333, 0.3333, 0.5271], ["C", 0.5, 0.6667, 0.5271], ["C", 0.5, 0.1667, 0.5271], ["C", 0.6667, 0.5, 0.5271], ["C", 0.8333, 0.8333, 0.5271], ["C", 0.6667, 1.0, 0.5271], ["C", 0.8333, 0.3333, 0.5271], ["C", 0.0, 0.6667, 0.5271], ["C", 0.0, 0.1667, 0.5271], ["Si", 0.1667, 0.5, 0.486], ["Si", 0.3333, 0.8333, 0.486], ["Si", 0.1667, 1.0, 0.486], ["Si", 0.3333, 0.3333, 0.486], ["Si", 0.5, 0.6667, 0.486], ["Si", 0.5, 0.1667, 0.486], ["Si", 0.6667, 0.5, 0.486], ["Si", 0.8333, 0.8333, 0.486], ["Si", 0.6667, 1.0, 0.486], ["Si", 0.8333, 0.3333, 0.486], ["Si", 0.0, 0.6667, 0.486], ["Si", 0.0, 0.1667, 0.486], ["C", 0.1667, 0.6667, 0.4723], ["C", 0.3333, 0.0, 0.4723], ["C", 0.1667, 0.1667, 0.4723], ["C", 0.3333, 0.5, 0.4723], ["C", 0.5, 0.8333, 0.4723], ["C", 0.5, 0.3333, 0.4723], ["C", 0.6667, 0.6667, 0.4723], ["C", 0.8333, 0.0, 0.4723], ["C", 0.6667, 0.1667, 0.4723], ["C", 0.8333, 0.5, 0.4723], ["C", 0.0, 0.8333, 0.4723], ["C", 0.0, 0.3333, 0.4723], ["Si", 0.1667, 0.6667, 0.4312], ["Si", 0.3333, 0.0, 0.4312], ["Si", 0.1667, 0.1667, 0.4312], ["Si", 0.3333, 0.5, 0.4312], ["Si", 0.5, 0.8333, 0.4312], ["Si", 0.5, 0.3333, 0.4312], ["Si", 0.6667, 0.6667, 0.4312], ["Si", 0.8333, 0.0, 0.4312], ["Si", 0.6667, 0.1667, 0.4312], ["Si", 0.8333, 0.5, 0.4312], ["Si", 0.0, 0.8333, 0.4312], ["Si", 0.0, 0.3333, 0.4312], ["C", 1.0, 0.5, 0.4177], ["C", 0.1667, 0.8333, 0.4177], ["C", 0.0, 0.0, 0.4177], ["C", 0.1667, 0.3333, 0.4177], ["C", 0.3333, 0.6667, 0.4177], ["C", 0.3333, 0.1667, 0.4177], ["C", 0.5, 0.5, 0.4177], ["C", 0.6667, 0.8333, 0.4177], ["C", 0.5, 1.0, 0.4177], ["C", 0.6667, 0.3333, 0.4177], ["C", 0.8333, 0.6667, 0.4177], ["C", 0.8333, 0.1667, 0.4177], ["Si", 1.0, 0.5, 0.3766], ["Si", 0.1667, 0.8333, 0.3766], ["Si", 0.0, 0.0, 0.3766], ["Si", 0.1667, 0.3333, 0.3766], ["Si", 0.3333, 0.6667, 0.3766], ["Si", 0.3333, 0.1667, 0.3766], ["Si", 0.5, 0.5, 0.3766], ["Si", 0.6667, 0.8333, 0.3766], ["Si", 0.5, 1.0, 0.3766], ["Si", 0.6667, 0.3333, 0.3766], ["Si", 0.8333, 0.6667, 0.3766], ["Si", 0.8333, 0.1667, 0.3766], ["C", 0.1667, 0.6667, 0.3629], ["C", 0.3333, 0.0, 0.3629], ["C", 0.1667, 0.1667, 0.3629], ["C", 0.3333, 0.5, 0.3629], ["C", 0.5, 0.8333, 0.3629], ["C", 0.5, 0.3333, 0.3629], ["C", 0.6667, 0.6667, 0.3629], ["C", 0.8333, 0.0, 0.3629], ["C", 0.6667, 0.1667, 0.3629], ["C", 0.8333, 0.5, 0.3629], ["C", 0.0, 0.8333, 0.3629], ["C", 0.0, 0.3333, 0.3629], ["H", 0.1667, 0.6667, 0.3396], ["H", 0.3333, 0.0, 0.3396], ["H", 0.1667, 0.1667, 0.3396], ["H", 0.3333, 0.5, 0.3396], ["H", 0.5, 0.8333, 0.3396], ["H", 0.5, 0.3333, 0.3396], ["H", 0.6667, 0.6667, 0.3396], ["H", 0.8333, 0.0, 0.3396], ["H", 0.6667, 0.1667, 0.3396], ["H", 0.8333, 0.5, 0.3396], ["H", 0.0, 0.8333, 0.3396], ["H", 0.0, 0.3333, 0.3396], ["Si", 0.0006, 0.5013, 0.9998], ["Si", 0.168, 0.8365, 0.0006], ["Si", 0.998, 0.9971, 0.999], ["Si", 0.1663, 0.3357, 0.9998], ["Si", 0.3351, 0.6688, 0.0009], ["Si", 0.333, 0.167, 0.9986], ["Si", 0.4969, 0.4997, 0.0012], ["Si", 0.6632, 0.8292, 0.9997], ["Si", 0.5031, 0.0004, 0.0001], ["Si", 0.6657, 0.3337, 1.0], ["Si", 0.8288, 0.6632, 0.0015], ["Si", 0.8361, 0.1675, 0.9994], ["C", 0.1664, 0.6677, 0.0136], ["C", 0.3365, 0.0023, 0.0132], ["C", 0.1652, 0.166, 0.0125], ["C", 0.3322, 0.5004, 0.0144], ["C", 0.5015, 0.8347, 0.0139], ["C", 0.4987, 0.3331, 0.0134], ["C", 0.6644, 0.6659, 0.0142], ["C", 0.8316, 0.9983, 0.0126], ["C", 0.6688, 0.1672, 0.013], ["C", 0.8338, 0.4993, 0.0138], ["C", 0.9981, 0.8319, 0.0135], ["C", 0.9994, 0.3342, 0.0134], ["Si", 0.1662, 0.6665, 0.0546], ["Si", 0.3343, 0.0007, 0.0544], ["Si", 0.1665, 0.1664, 0.054], ["Si", 0.3329, 0.4997, 0.0549], ["Si", 0.5005, 0.8337, 0.0548], ["Si", 0.4994, 0.3329, 0.0544], ["Si", 0.666, 0.6667, 0.055], ["Si", 0.8328, 0.9997, 0.0542], ["Si", 0.6672, 0.1666, 0.0544], ["Si", 0.8337, 0.4997, 0.0547], ["Si", 0.9997, 0.8332, 0.0546], ["Si", 0.9997, 0.3334, 0.0545], ["C", 0.1667, 0.5, 0.0683], ["C", 0.3333, 0.8333, 0.0683], ["C", 0.1667, 1.0, 0.0683], ["C", 0.3333, 0.3333, 0.0683], ["C", 0.5, 0.6667, 0.0683], ["C", 0.5, 0.1667, 0.0683], ["C", 0.6667, 0.5, 0.0683], ["C", 0.8333, 0.8333, 0.0683], ["C", 0.6667, 1.0, 0.0683], ["C", 0.8333, 0.3333, 0.0683], ["C", 0.0, 0.6667, 0.0683], ["C", 0.0, 0.1667, 0.0683], ["Si", 0.1667, 0.5, 0.1094], ["Si", 0.3333, 0.8333, 0.1094], ["Si", 0.1667, 1.0, 0.1094], ["Si", 0.3333, 0.3333, 0.1094], ["Si", 0.5, 0.6667, 0.1094], ["Si", 0.5, 0.1667, 0.1094], ["Si", 0.6667, 0.5, 0.1094], ["Si", 0.8333, 0.8333, 0.1094], ["Si", 0.6667, 1.0, 0.1094], ["Si", 0.8333, 0.3333, 0.1094], ["Si", 0.0, 0.6667, 0.1094], ["Si", 0.0, 0.1667, 0.1094], ["C", 0.1667, 0.6667, 0.1231], ["C", 0.3333, 0.0, 0.1231], ["C", 0.1667, 0.1667, 0.1231], ["C", 0.3333, 0.5, 0.1231], ["C", 0.5, 0.8333, 0.1231], ["C", 0.5, 0.3333, 0.1231], ["C", 0.6667, 0.6667, 0.1231], ["C", 0.8333, 0.0, 0.1231], ["C", 0.6667, 0.1667, 0.1231], ["C", 0.8333, 0.5, 0.1231], ["C", 0.0, 0.8333, 0.1231], ["C", 0.0, 0.3333, 0.1231], ["Si", 0.1667, 0.6667, 0.1641], ["Si", 0.3333, 0.0, 0.1641], ["Si", 0.1667, 0.1667, 0.1641], ["Si", 0.3333, 0.5, 0.1641], ["Si", 0.5, 0.8333, 0.1641], ["Si", 0.5, 0.3333, 0.1641], ["Si", 0.6667, 0.6667, 0.1641], ["Si", 0.8333, 0.0, 0.1641], ["Si", 0.6667, 0.1667, 0.1641], ["Si", 0.8333, 0.5, 0.1641], ["Si", 0.0, 0.8333, 0.1641], ["Si", 0.0, 0.3333, 0.1641], ["C", 1.0, 0.5, 0.1777], ["C", 0.1667, 0.8333, 0.1777], ["C", 0.0, 0.0, 0.1777], ["C", 0.1667, 0.3333, 0.1777], ["C", 0.3333, 0.6667, 0.1777], ["C", 0.3333, 0.1667, 0.1777], ["C", 0.5, 0.5, 0.1777], ["C", 0.6667, 0.8333, 0.1777], ["C", 0.5, 1.0, 0.1777], ["C", 0.6667, 0.3333, 0.1777], ["C", 0.8333, 0.6667, 0.1777], ["C", 0.8333, 0.1667, 0.1777], ["Si", 1.0, 0.5, 0.2188], ["Si", 0.1667, 0.8333, 0.2188], ["Si", 0.0, 0.0, 0.2188], ["Si", 0.1667, 0.3333, 0.2188], ["Si", 0.3333, 0.6667, 0.2188], ["Si", 0.3333, 0.1667, 0.2188], ["Si", 0.5, 0.5, 0.2188], ["Si", 0.6667, 0.8333, 0.2188], ["Si", 0.5, 1.0, 0.2188], ["Si", 0.6667, 0.3333, 0.2188], ["Si", 0.8333, 0.6667, 0.2188], ["Si", 0.8333, 0.1667, 0.2188], ["C", 0.1667, 0.6667, 0.2325], ["C", 0.3333, 0.0, 0.2325], ["C", 0.1667, 0.1667, 0.2325], ["C", 0.3333, 0.5, 0.2325], ["C", 0.5, 0.8333, 0.2325], ["C", 0.5, 0.3333, 0.2325], ["C", 0.6667, 0.6667, 0.2325], ["C", 0.8333, 0.0, 0.2325], ["C", 0.6667, 0.1667, 0.2325], ["C", 0.8333, 0.5, 0.2325], ["C", 0.0, 0.8333, 0.2325], ["C", 0.0, 0.3333, 0.2325], ["H", 0.1667, 0.6667, 0.2557], ["H", 0.3333, 0.0, 0.2557], ["H", 0.1667, 0.1667, 0.2557], ["H", 0.3333, 0.5, 0.2557], ["H", 0.5, 0.8333, 0.2557], ["H", 0.5, 0.3333, 0.2557], ["H", 0.6667, 0.6667, 0.2557], ["H", 0.8333, 0.0, 0.2557], ["H", 0.6667, 0.1667, 0.2557], ["H", 0.8333, 0.5, 0.2557], ["H", 0.0, 0.8333, 0.2557], ["H", 0.0, 0.3333, 0.2557], ["O", 0.8636, 0.7191, 0.8554], ["O", 0.6796, 0.2773, 0.6871], ["O", 0.8384, 0.1535, 0.6321], ["Tb", 0.7979, 0.3238, 0.933], ["O", 0.1994, 0.0092, 0.7824], ["O", 0.1068, 0.6816, 0.794], ["O", 0.6699, 0.3359, 0.965], ["Ga", 0.0091, 0.8295, 0.6481], ["O", 0.0089, 0.4996, 0.633], ["O", 0.5669, 0.4544, 0.9127], ["O", 0.1212, 0.0227, 0.8503], ["O", 0.4483, 0.4335, 0.7381], ["Ga", 0.3075, 0.3026, 0.713], ["O", 0.0782, 0.1725, 0.912], ["O", 0.1704, 0.8502, 0.9655], ["O", 0.865, 0.202, 0.7281], ["O", 0.3265, 0.1774, 0.6291], ["O", 0.0106, 0.757, 0.6835], ["O", 0.8523, 0.6667, 0.6315], ["Tb", 0.3409, 0.1591, 0.8246], ["O", 0.9873, 0.9844, 0.9634], ["Ga", 0.9085, 0.7329, 0.7175], ["Ga", 0.7474, 0.5634, 0.8885], ["O", 0.4014, 0.2986, 0.6801], ["O", 0.3757, 0.9641, 0.6797], ["Tb", 0.3346, 0.9913, 0.933], ["Ga", 0.3269, 0.8187, 0.6524], ["O", 0.3376, 0.1745, 0.9041], ["O", 0.8129, 0.9536, 0.6869], ["Ga", 0.6811, 0.272, 0.7861], ["Ga", 0.7038, 0.2163, 0.7214], ["O", 0.552, 0.5924, 0.8167], ["Tb", 0.3166, 0.6879, 0.8858], ["O", 0.4931, 0.504, 0.9653], ["Ga", 0.3358, 0.3445, 0.6479], ["O", 0.2002, 0.3806, 0.6904], ["Ga", 0.8129, 0.9876, 0.6493], ["O", 0.1201, 0.4957, 0.7453], ["Ga", 0.6525, 0.6116, 0.9422], ["O", 0.4744, 0.9042, 0.9075], ["O", 0.1319, 0.2175, 0.7368], ["Tb", 0.733, 0.8508, 0.8755], ["Ga", 0.5105, 0.2851, 0.8826], ["O", 0.5116, 0.9989, 0.9635], ["Ga", 0.5717, 0.0547, 0.8761], ["O", 0.1027, 0.9013, 0.901], ["Ga", 0.9322, 0.0816, 0.939], ["O", 0.6816, 0.3327, 0.7473], ["O", 0.1722, 0.8373, 0.6308], ["Ga", 0.1867, 0.561, 0.9434], ["O", 0.6178, 0.2036, 0.9025], ["O", 0.2555, 0.4984, 0.9131], ["O", 0.3201, 0.6643, 0.6308], ["Ga", 0.2502, 0.7145, 0.8213], ["O", 0.7644, 0.9943, 0.9161], ["O", 0.5485, 0.0342, 0.7338], ["O", 0.6016, 0.8261, 0.7582], ["Tb", 0.3228, 0.3447, 0.9325], ["Ga", 0.0627, 0.8308, 0.8619], ["Ga", 0.1293, 0.6337, 0.7141], ["O", 0.8447, 0.1686, 0.9627], ["O", 0.1671, 0.3493, 0.9646], ["Ga", 0.5977, 0.9198, 0.9394], ["O", 0.299, 0.1087, 0.7249], ["O", 0.8118, 0.6513, 0.966], ["O", 0.0048, 0.5057, 0.9629], ["O", 0.3559, 0.3312, 0.8533], ["Ga", 0.2179, 0.8513, 0.7738], ["O", 0.5492, 0.3094, 0.8029], ["Tb", 0.7286, 0.5406, 0.8169], ["O", 0.3803, 0.8699, 0.7948], ["Ga", 0.9926, 0.5266, 0.7688], ["O", 0.6578, 0.9796, 0.8558], ["O", 0.9575, 0.8994, 0.7382], ["O", 0.9854, 0.9794, 0.6323], ["Tb", 0.5034, 0.6038, 0.7721], ["Ga", 0.5494, 0.9534, 0.7723], ["Tb", 0.9923, 0.7236, 0.9335], ["O", 0.65, 0.8117, 0.9633], ["O", 0.6543, 0.4319, 0.8593], ["Ga", 0.1535, 0.0911, 0.8881], ["O", 0.7386, 0.578, 0.7043], ["Ga", 0.0542, 0.3377, 0.7184], ["O", 0.1862, 0.7096, 0.9201], ["Tb", 0.8312, 0.4876, 0.6658], ["O", 0.1764, 0.3522, 0.6325], ["O", 0.3337, 0.1663, 0.963], ["Tb", 0.4972, 0.1726, 0.6577], ["Tb", 0.7981, 0.9726, 0.7308], ["O", 0.5185, 0.6653, 0.8762], ["O", 0.8548, 0.436, 0.7959], ["O", 0.342, 0.6775, 0.9658], ["Ga", 0.1494, 0.4913, 0.66], ["O", 0.6967, 0.1134, 0.7869], ["O", 0.1968, 0.7751, 0.8538], ["Ga", 0.3692, 0.9856, 0.7177], ["O", 0.675, 0.3427, 0.6305], ["O", 0.4532, 0.1112, 0.8568], ["Ga", 0.1391, 0.0543, 0.7478], ["O", 0.8744, 0.5225, 0.9075], ["O", 0.492, 0.4935, 0.6306], ["Ga", 0.4276, 0.5253, 0.8478], ["O", 0.2454, 0.6719, 0.6814], ["O", 0.9784, 0.6304, 0.7376], ["O", 0.2531, 0.8151, 0.7367], ["O", 0.7772, 0.7254, 0.9122], ["O", 0.2916, 0.5859, 0.8371], ["O", 0.9992, 0.4533, 0.6912], ["Ga", 0.6405, 0.4742, 0.7365], ["O", 0.6677, 0.8355, 0.6305], ["O", 0.4798, 0.9832, 0.6301], ["O", 0.7011, 0.6009, 0.7681]]}, "definitions": "The barrier for holes is the channel's valence edge less the insulator's, and that for electrons is the insulator's conduction edge less the channel's. By our own rule, the glass's valence edge passes over one filled level for every 20 anions, which in oxides usually puts it 0.2 to 0.7 eV under the highest, and with nitrogen can put it further. Its conduction edge passes over up to as many empty levels that are spread over fewer than ten atoms.", "run_times": ["r²SCAN and HSE06 on the channel's crystal in our DFT code (8 atoms): 8 s on 16 vCPUs (Intel Xeon).", "melt, quench and vibrations of the glass with PET-MAD, 6 runs (115 atoms): 1,170 to 2,497 s each on 4 vCPUs (AMD EPYC, Intel Xeon).", "r²SCAN relaxation of the glass in our DFT code, 6 runs (115 atoms): 179 to 767 s each on 16 vCPUs (Intel Xeon).", "levels of the glass in our DFT code, once with HSE06 and twice with dielectric-dependent PBE0, 6 runs (115 atoms): 615 to 2,242 s each on 16 vCPUs (Intel Xeon).", "melt and quench of the insulator on the channel with PET-MAD, 10 runs (280 atoms): 1,416 to 3,960 s each on 16 vCPUs (AMD EPYC).", "r²SCAN relaxation of the stack in our DFT code, 10 runs (376 atoms): 241 to 422 s each on 16 vCPUs (Intel Xeon)."]}